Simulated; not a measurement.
{"formula": "Ge3N4", "space_group": "Fd-3m", "property": "relaxed structure and ground state", "method": {"name": "r²SCAN", "program": "VASP 6.6.1", "in_general": "The crystal is relaxed with density functional theory in VASP, a plane-wave PAW code, using r²SCAN, a meta-GGA functional, with spin. DFT starts from a learned potential's guess (PET-MAD or PET-OMat) where that lies near the starting structure, and from the starting structure too where the guess goes far. A few collinear magnetic orders are tried wherever a moment survives, and the relaxation keeps the starting symmetry unless such an order lowers it. All this is at 0 K, for perfectly ordered crystals, without zero-point energy, spin–orbit coupling, a Hubbard U or long-range dispersion forces. VASP gives the energies, forces and stresses, and our own optimiser moves the atoms and the cell, with the stress corrected for the finite cutoff."}, "structure": {"origin_choice": 2, "cell": {"a": 8.232}, "sites": [["Ge", "8a", 0.125, 0.125, 0.125], ["Ge", "16d", 0.5, 0.5, 0.5], ["N", "32e", 0.2582, 0.2582, 0.2582]], "relaxed_in": "r²SCAN", "starting_structure": "a calculated one from the Materials Project", "before_relaxation": {"space_group": "Fd-3m", "origin_choice": 2, "cell": {"a": 8.312}, "sites": [["Ge", "8a", 0.125, 0.125, 0.125], ["Ge", "16d", 0.5, 0.5, 0.5], ["N", "32e", 0.2582, 0.2582, 0.2582]]}}, "values": {"volume_Å3_per_atom": 9.96, "density_g_per_cm3": 6.52, "formation_energy_eV_per_atom": -0.04, "cohesive_energy_eV_per_atom": 4.43, "band_gap_eV": 2.64, "least_direct_gap_eV": 2.66, "magnetic_order": "none"}, "notes_on_the_results": {"notes": ["Relaxed Ge₃N₄: space group Fd-3m, 14 atoms in the primitive cell, 9.96 Å³ per atom, 6.52 g/cm³", "Neighbours: Ge1 has 4 N at 1.90 Å [GeN₄ tetrahedron]. Ge2 has 6 N at 1.99 Å [GeN₆ octahedron, angles 86 to 94°]. N has 4 Ge (1 at 1.90 and 3 at 1.99 Å). The shortest Ge–Ge distance is 2.91 Å.", "Formation energy: −0.040 eV per atom, from Ge (space group Fd-3m) and N₂ molecules.", "Magnetism: no moments survive from a start with parallel spins.", "Band gap (r²SCAN): 2.64 eV, indirect, from a point near k = (0.56, 0.56, 0) to Γ. The least direct gap is 2.66 eV, at Γ. Here k is in the reciprocal axes of the conventional cell."]}, "run_times": {"this_calculation": ["VASP, r²SCAN single point, 2 runs (14 atoms): 1.8 min (5×5×5 k-mesh) and 2.9 min (4×4×4 k-mesh, spin-polarised, light settings) on 4 vCPUs (Intel Xeon).", "The learned potential PET-OMat, finite-difference Hessian to precondition DFT's relaxation (14 atoms): 10 s on 4 vCPUs (AMD EPYC).", "VASP, r²SCAN relaxation (14 atoms, 4×4×4 k-mesh, 2 steps): 2.3 min on 4 vCPUs (Intel Xeon).", "VASP, r²SCAN single point with band energies (14 atoms, 4×4×4 k-mesh, bands at 41 k-points): 3.8 min on 4 vCPUs (Intel Xeon).", "Together these used 44 vCPU-minutes."]}}